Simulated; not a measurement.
{"material": "amorphous SiO₂/largely crystalline HfO₂ with an oxide layer of Ti", "family": "dipole layers between amorphous silica and largely crystalline hafnia", "design": {"dopant": "Ti", "codopant": null, "share": 50}, "added_cations_1e14_per_cm2": {"Ti": 7.26}, "method": "Learned potentials made this structure. NEP89 quenched the two films, and PET-MAD relaxed them, and then, with every mass set to 25 u, melted the middle of the stack at 5000 K, held it at 3200 K for 4.5 ps, cooled it to 1400 K in 9 ps and then to 100 K, and relaxed it. r²SCAN at 500 eV (PAW, Γ point, dipole correction) then relaxed it for up to 12 steps, towards 0.12 eV/Å. Atoms tagged 0 stayed where the potentials put them, and those tagged 2 moved as one body. The undoped stacks' and crystalline oxides' values were calculated beforehand in the DFT code, with the same PAW files. A threshold shift is the vacuum step of a blank, which is the same stack with a layer of HfO₂, less this stack's.", "check_against_measurements": "This method missed its check: for six elements, differences between mean shifts were 0.32 V off, where 0.25 was allowed and predicting no change gives 0.44. That supports a large change's direction, and not its size. The other quantities are unchecked. Measured with Ti alone, in other stacks: about +0.25 V for 1 nm of its oxide (Maeng et al., Applied Physics Letters 96, 082905, 2010).", "limits": "There is no silicon channel, gate metal or fixed charge, and the layer was put at the interface by hand. The potentials have no explicit long-range electrostatics. PET-MAD's energies favour large dipoles more than r²SCAN's do, so it probably exaggerates differences between layers. The slab's free faces can set its gap. The melt's height is fixed by an assumed volume for each oxide, which the added thickness mostly repeats.", "note": "This is one small glass. Its step scatters from glass to glass by 0.6 to 1.2 V, depending on the layer, so only the mean of many is a prediction. A state's shares are as the DFT code divides it among the atoms, and another division would give other shares.", "zero_of_the_shifts": "The blank only adds HfO₂ to HfO₂, which should shift nothing, yet its vacuum step lies 0.26 ± 0.05 V from that of the stack with no layer, for an unknown cause. So the zero of these shifts is unsure by about that much, and those from the blank were mostly more negative than the measured ones. This layer's mean shift is negative from the blank and positive from the stack with no layer, so the calculation doesn't show which way it moves a threshold.", "threshold_shift_of_all_cells_V": {"mean": -0.029, "standard_error": 0.062, "cells": 127, "mean_from_the_stack_with_no_layer": 0.234}, "r2SCAN": {"vacuum_step_hafnia_less_silica_eV": -2.052, "slab_gap_eV": 2.526, "highest_filled_state_shares": {"O": 0.95, "Si": 0.03, "Hf": 0.0, "Ti": 0.01}, "lowest_empty_state_shares": {"O": 0.19, "Si": 0.0, "Hf": 0.03, "Ti": 0.78}, "threshold_shift_V": 0.426, "largest_force_left_eV_per_angstrom": 0.088, "dopants": {"Ti": {"effective_coordination_number": 4.3, "oxygen_bond_angstrom": 1.861, "share_of_its_oxygens_on_Si": 0.43, "share_of_its_oxygens_on_Hf": 0.57}}, "Si_O_Si_bridges": 41, "oxygens_on_one_Si": 14, "O_O_bonds": 0}, "structure_from_the_learned_potentials": {"cell_angstrom": [10.5, 10.5, 29.0], "elements": "O Si O O O O O O O O O O O Si Si Si O O Si Si O O O O Si Si O Si Si O Si O Si O O O O Si O Si Si O O O Si O O O O O Si O O O O O O O Si O Si O Si O O Si Si Si Si O O O O Hf O O O Hf O O O Hf O O Hf O O Hf Hf O O Hf O O O O Hf O O O O Hf Hf O Hf O Hf Hf O Hf O O O Hf O O Hf O O Hf O O O Hf Hf O Hf O O O O Hf Hf O O Hf O O O O O Hf O O O O O O O Ti O O Ti O O O Ti Ti Ti Ti O O Ti O O O O Ti", "tags": "100110001110111100110010000011100110110001111101011010011110000111001100121121222111221122211111122121222221211212221121221121112212211221112221111111111111111111111111", "positions_angstrom": [[7.315, 7.307, 11.902], [8.002, 7.991, 6.153], [7.133, 3.147, 7.524], [7.824, 6.58, 9.446], [9.493, 5.771, 11.202], [8.863, 3.274, 5.616], [6.727, 7.056, 5.766], [1.797, 2.548, 8.603], [5.807, 9.318, 10.828], [3.662, 1.149, 13.446], [3.608, 5.496, 11.071], [3.029, 1.208, 6.689], [9.733, 7.634, 12.947], [6.3, 8.548, 12.218], [10.375, 4.429, 11.293], [3.971, 4.306, 12.095], [7.755, 9.486, 5.491], [6.931, 1.698, 5.267], [2.355, 2.092, 13.249], [3.784, 7.816, 14.107], [6.109, 5.636, 7.899], [7.339, 0.576, 7.627], [10.017, 3.158, 10.372], [2.779, 5.827, 8.504], [5.842, 5.8, 6.312], [6.678, 1.872, 8.394], [9.803, 2.257, 8.071], [6.895, 0.259, 6.068], [4.642, 8.927, 9.697], [0.72, 4.002, 16.55], [8.783, 3.795, 13.613], [10.271, 7.116, 8.284], [10.006, 3.238, 6.753], [0.981, 9.514, 11.796], [1.42, 1.577, 12.074], [5.298, 10.439, 6.071], [2.768, 3.666, 13.035], [2.16, 8.471, 11.525], [10.113, 4.796, 7.199], [2.876, 5.554, 6.905], [8.895, 7.682, 8.942], [7.079, 2.138, 9.91], [3.911, 8.992, 15.24], [3.331, 9.128, 10.63], [8.912, 7.238, 11.585], [9.44, 0.638, 12.402], [8.03, 8.326, 7.737], [1.312, 4.731, 10.616], [1.516, 6.285, 6.32], [0.704, 6.166, 18.329], [0.319, 0.467, 11.591], [4.183, 9.732, 8.236], [1.699, 7.231, 10.593], [0.881, 2.665, 6.104], [4.234, 6.1, 6.181], [9.27, 8.328, 10.386], [1.523, 2.025, 14.656], [6.18, 4.895, 10.387], [2.357, 5.841, 10.094], [3.01, 3.944, 6.711], [10.464, 6.344, 6.86], [6.355, 4.455, 5.496], [4.367, 0.51, 7.274], [10.241, 3.921, 12.862], [0.275, 0.738, 9.982], [6.265, 6.149, 9.393], [2.219, 2.569, 7.023], [7.271, 3.165, 5.911], [0.313, 2.203, 9.308], [5.137, 7.381, 9.435], [9.401, 7.14, 5.854], [5.075, 1.674, 8.177], [7.565, 1.219, 17.84], [9.219, 10.165, 23.305], [4.894, 10.119, 18.628], [0.301, 6.488, 15.692], [5.719, 8.702, 21.912], [9.077, 9.433, 19.834], [2.219, 0.925, 21.725], [2.22, 3.45, 21.914], [7.47, 0.959, 23.681], [7.0, 6.799, 16.545], [3.309, 4.113, 16.295], [6.001, 5.238, 15.955], [7.468, 7.583, 22.202], [3.967, 6.21, 23.673], [8.804, 4.935, 14.829], [1.907, 0.963, 19.634], [2.219, 10.167, 23.307], [3.97, 9.017, 23.733], [9.217, 0.919, 21.722], [5.817, 8.49, 19.497], [7.569, 2.318, 20.102], [8.575, 3.523, 17.129], [2.633, 7.686, 17.355], [7.749, 7.567, 19.99], [7.105, 2.383, 16.261], [3.969, 0.959, 23.677], [2.219, 8.7, 21.914], [5.126, 7.9, 13.178], [5.72, 6.176, 21.72], [3.754, 3.509, 18.259], [3.969, 2.334, 22.206], [9.219, 3.445, 21.917], [5.719, 4.919, 23.302], [7.466, 3.769, 23.732], [3.968, 7.586, 22.204], [9.457, 6.225, 19.424], [7.468, 9.017, 23.729], [3.403, 9.623, 17.133], [2.307, 9.539, 19.098], [0.47, 3.766, 23.732], [7.151, 9.578, 13.097], [5.72, 10.168, 23.305], [9.221, 8.696, 21.914], [0.466, 6.207, 23.682], [9.194, 2.443, 18.907], [9.278, 8.804, 17.953], [9.222, 6.169, 21.721], [2.175, 7.397, 19.313], [2.213, 6.174, 21.723], [3.97, 3.769, 23.731], [5.615, 2.848, 17.9], [2.078, 5.809, 16.661], [0.468, 7.58, 22.207], [3.088, 5.356, 18.56], [6.018, 1.278, 19.297], [2.576, 7.974, 13.035], [0.47, 9.016, 23.733], [7.468, 6.21, 23.673], [3.932, 2.103, 19.909], [2.219, 4.918, 23.305], [7.468, 2.332, 22.207], [0.497, 2.325, 20.106], [4.061, 7.673, 20.077], [0.469, 2.331, 22.206], [5.719, 3.451, 21.911], [10.044, 9.421, 15.359], [10.064, 1.512, 16.861], [9.406, 4.332, 19.431], [5.722, 0.925, 21.725], [9.219, 4.917, 23.305], [0.467, 0.957, 23.677], [10.327, 0.297, 19.067], [7.678, 4.037, 12.495], [0.249, 7.831, 20.133], [8.537, 6.106, 17.561], [2.223, 2.211, 18.015], [4.945, 4.95, 13.241], [9.704, 7.748, 14.725], [5.362, 2.84, 15.083], [3.483, 6.401, 15.003], [1.225, 2.092, 16.386], [6.666, 1.658, 12.491], [5.802, 7.806, 17.673], [7.962, 7.669, 15.132], [10.26, 10.112, 17.025], [7.818, 0.758, 13.357], [4.637, 4.636, 14.973], [9.627, 4.932, 16.432], [4.045, 0.897, 16.343], [7.176, 10.051, 19.865], [6.511, 3.251, 11.244], [8.428, 2.446, 14.499], [1.572, 10.498, 16.782], [4.688, 3.051, 11.408], [6.696, 0.669, 15.166], [4.88, 1.036, 14.796]]}, "structure_after_r2SCAN": {"cell_angstrom": [10.5, 10.5, 29.0], "elements": "O Si O O O O O O O O O O O Si Si Si O O Si Si O O O O Si Si O Si Si O Si O Si O O O O Si O Si Si O O O Si O O O O O Si O O O O O O O Si O Si O Si O O Si Si Si Si O O O O Hf O O O Hf O O O Hf O O Hf O O Hf Hf O O Hf O O O O Hf O O O O Hf Hf O Hf O Hf Hf O Hf O O O Hf O O Hf O O Hf O O O Hf Hf O Hf O O O O Hf Hf O O Hf O O O O O Hf O O O O O O O Ti O O Ti O O O Ti Ti Ti Ti O O Ti O O O O Ti", "tags": "100110001110111100110010000011100110110001111101011010011110000111001100121121222111221122211111122121222221211212221121221121112212211221112221111111111111111111111111", "positions_angstrom": [[7.564, 7.491, 11.982], [8.002, 7.991, 6.153], [7.133, 3.147, 7.524], [7.839, 6.607, 9.477], [9.647, 5.939, 11.174], [8.863, 3.274, 5.616], [6.727, 7.056, 5.766], [1.797, 2.548, 8.603], [6.038, 9.402, 10.663], [3.887, 1.489, 13.356], [3.748, 5.714, 11.001], [3.029, 1.208, 6.689], [10.085, 7.854, 12.825], [6.521, 8.738, 12.101], [10.51, 4.585, 11.222], [4.132, 4.523, 12.002], [7.755, 9.486, 5.491], [6.931, 1.698, 5.267], [2.555, 2.374, 13.135], [4.023, 8.103, 13.996], [6.109, 5.636, 7.899], [7.339, 0.576, 7.627], [10.082, 3.34, 10.298], [2.779, 5.827, 8.504], [5.842, 5.8, 6.312], [6.678, 1.872, 8.394], [9.803, 2.257, 8.071], [6.895, 0.259, 6.068], [4.76, 8.996, 9.664], [1.118, 4.433, 16.465], [9.018, 4.026, 13.518], [10.271, 7.116, 8.284], [10.006, 3.238, 6.753], [1.167, 9.713, 11.792], [1.606, 1.782, 12.002], [5.298, 10.439, 6.071], [2.896, 3.952, 12.914], [2.308, 8.634, 11.51], [10.113, 4.796, 7.199], [2.876, 5.554, 6.905], [8.895, 7.682, 8.942], [7.078, 2.16, 9.925], [4.194, 9.289, 15.076], [3.542, 9.258, 10.694], [9.135, 7.417, 11.579], [9.644, 0.848, 12.477], [8.03, 8.326, 7.737], [1.454, 4.861, 10.597], [1.516, 6.285, 6.32], [1.191, 6.647, 18.213], [0.49, 0.655, 11.614], [4.183, 9.732, 8.236], [1.823, 7.412, 10.559], [0.881, 2.665, 6.104], [4.234, 6.1, 6.181], [9.337, 8.44, 10.307], [1.755, 2.358, 14.559], [6.24, 4.965, 10.395], [2.449, 5.997, 10.077], [3.01, 3.944, 6.711], [10.464, 6.344, 6.86], [6.355, 4.455, 5.496], [4.367, 0.51, 7.274], [10.468, 4.086, 12.78], [0.281, 0.855, 10.026], [6.287, 6.196, 9.369], [2.219, 2.569, 7.023], [7.271, 3.165, 5.911], [0.318, 2.283, 9.296], [5.18, 7.432, 9.415], [9.401, 7.14, 5.854], [5.075, 1.674, 8.177], [8.08, 1.596, 17.759], [9.716, 10.692, 23.119], [5.389, 10.601, 18.47], [0.701, 6.856, 15.55], [6.216, 9.228, 21.726], [9.566, 9.909, 19.651], [2.716, 1.451, 21.539], [2.716, 3.977, 21.727], [7.966, 1.486, 23.495], [7.463, 7.286, 16.329], [3.718, 4.47, 16.181], [6.386, 5.779, 15.748], [7.965, 8.11, 22.015], [4.464, 6.736, 23.486], [9.1, 5.251, 14.656], [2.364, 1.401, 19.458], [2.716, 10.694, 23.12], [4.467, 9.544, 23.546], [9.714, 1.446, 21.536], [6.311, 8.981, 19.313], [8.038, 2.842, 19.936], [8.966, 3.929, 16.978], [3.096, 8.107, 17.208], [8.243, 8.056, 19.8], [7.523, 2.681, 16.198], [4.466, 1.486, 23.49], [2.716, 9.227, 21.728], [5.311, 8.124, 13.013], [6.216, 6.703, 21.534], [4.259, 3.953, 18.144], [4.466, 2.861, 22.02], [9.716, 3.972, 21.73], [6.216, 5.445, 23.116], [7.963, 4.296, 23.545], [4.464, 8.112, 22.017], [9.928, 6.72, 19.217], [7.965, 9.544, 23.542], [3.882, 10.073, 16.919], [2.832, 9.998, 18.935], [0.967, 4.293, 23.545], [7.31, 9.845, 12.951], [6.217, 10.695, 23.119], [9.717, 9.223, 21.727], [0.963, 6.734, 23.495], [9.671, 2.929, 18.762], [9.744, 9.286, 17.76], [9.719, 6.696, 21.534], [2.669, 7.895, 19.154], [2.71, 6.7, 21.536], [4.466, 4.295, 23.545], [6.094, 3.245, 17.744], [2.496, 6.213, 16.566], [0.965, 8.107, 22.02], [3.575, 5.79, 18.409], [6.493, 1.723, 19.21], [2.722, 8.162, 13.026], [0.966, 9.543, 23.547], [7.965, 6.737, 23.487], [4.462, 2.61, 19.786], [2.715, 5.444, 23.118], [7.965, 2.859, 22.021], [0.983, 2.824, 19.913], [4.568, 8.152, 19.898], [0.966, 2.858, 22.019], [6.216, 3.978, 21.725], [10.617, 9.865, 15.171], [10.543, 1.973, 16.801], [9.861, 4.831, 19.22], [6.218, 1.452, 21.538], [9.716, 5.443, 23.119], [0.964, 1.484, 23.491], [10.878, 0.715, 18.963], [7.892, 4.141, 12.398], [0.722, 8.353, 19.951], [8.977, 6.546, 17.352], [2.765, 2.627, 17.877], [5.165, 5.165, 13.094], [10.24, 8.174, 14.576], [5.836, 3.275, 14.977], [3.805, 6.702, 14.896], [1.686, 2.579, 16.288], [6.655, 1.871, 12.71], [6.327, 8.311, 17.485], [8.506, 8.171, 14.99], [10.746, 10.564, 16.839], [8.006, 0.96, 13.377], [5.026, 5.032, 14.87], [9.984, 5.308, 16.227], [4.54, 1.264, 16.061], [7.658, 10.521, 19.763], [6.61, 3.353, 11.23], [8.746, 2.71, 14.445], [2.05, 10.95, 16.662], [4.783, 3.191, 11.38], [7.08, 0.937, 15.118], [5.333, 1.556, 14.468]]}, "run_times": ["melt and quench of 2 cells with the learned potential PET-MAD, 64 runs (168 atoms): 2,288 to 5,323 s each on 4 vCPUs (AMD EPYC, Intel Xeon).", "r²SCAN relaxation, 128 runs (168 atoms): 71 to 881 s each on 16 vCPUs (AMD EPYC, Intel Xeon).", "HSE06 single point, 4 runs (168 atoms): 429 to 846 s each on 16 vCPUs (AMD EPYC, Intel Xeon)."]}